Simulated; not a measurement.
{"material": "Pt₃Sn(111) on GaN(11−20) (wurtzite structure)", "family": "metal films on covalent crystals", "design": {"metal": "Pt3Sn(111)", "substrate": "GaN(11-20)"}, "interface": "Pt₃Sn(111) on GaN(11−20) (wurtzite structure)", "metal_structure": "L1₂", "model": "A clean film on a clean face, at 0 K. It is strained to a common cell with at least six of its atoms to a layer, and never to a smaller one or a multiple of that, even where the two lattices match, so it usually meets the face at many different sites. The work of adhesion is the work to part them, or twice the metal's surface energy if that is less. The contact angle follows from it by the Young–Dupré equation.", "method": "r²SCAN+rVV10 with PAW at 450 eV, in the DFT code. The learned potential PET-MAD searched for the face's reconstruction and the film's placing, and DFT relaxed the lowest that it found, with the ceramic's lower half held and the film's outer layers rigid. There is no dipole correction. Each material's crystal and surface energy, and an insulator's band edges, were calculated once beforehand, and aren't among this design's timed runs.", "check_against_measurements": {"summary": "This method failed its check. The work of adhesion was compared with published wetting, mostly read at second hand. Nearly all is of liquid drops, whose works were divided by 0.78, the median ratio of the liquids' measured tensions to the calculated surface energies. On 27 pairs, changes were 0.65 J/m² off, where 0.45 was allowed and predicting none gives 0.61, and the values were 0.7 J/m² too high on average, perhaps because the measured faces were oxidised. Changes of metal on one crystal were 0.44 off, against 0.70, and changes of crystal 0.92, against 0.36. The angle was not scored, and the height and the barrier are unchecked. Only six of the listed crystals were compared, and no film of Sb, Bi or a compound.", "properties": {}}, "warnings": ["The film is perfectly ordered, and none of its elements is let gather at a face. Its contact angle is only formal."], "caution": "Some of these results are doubtful; see the notes after them.", "work_of_adhesion_J_per_m2": 2.23, "work_to_part_J_per_m2": 2.23, "work_to_part_before_sides_relax_J_per_m2": 3.22, "work_to_part_by_PET_MAD_J_per_m2": 1.63, "given_back_as_sides_relax_J_per_m2": {"film": 0.44, "ceramic": 0.55}, "contact_angle_degrees": 72, "metal_surface_energy_J_per_m2": 1.71, "ceramic_surface_energy_mean_of_both_faces_J_per_m2": 2.18, "first_layer_above_highest_ceramic_atom_angstrom": 2.17, "first_layer_to_nearest_ceramic_atom": {"Pt–Ga": {"least_angstrom": 2.45, "mean_angstrom": 2.62, "film_atoms": 6, "film_atoms_near_the_least": 4, "near_means_within_angstrom": 0.35}, "Pt–N": {"least_angstrom": 2.11, "mean_angstrom": 2.96, "film_atoms": 6, "film_atoms_near_the_least": 2, "near_means_within_angstrom": 0.35}, "Sn–Ga": {"least_angstrom": 2.89, "mean_angstrom": 2.97, "film_atoms": 2, "film_atoms_near_the_least": 2, "near_means_within_angstrom": 0.35}, "Sn–N": {"least_angstrom": 2.13, "mean_angstrom": 2.14, "film_atoms": 2, "film_atoms_near_the_least": 2, "near_means_within_angstrom": 0.35}}, "in_the_top_angstrom_of_a_cell_of_the_bare_face": "2 N and 2 Ga", "area_angstrom2": 56.9, "film_principal_strains": [0.0534, -0.0298], "angle_as_laid_between_film_shortest_in_plane_bond_and_face_shortest_repeat_degrees": 28.0, "k_mesh": [5, 3, 1], "electron_barrier_with_HSE06_edges_eV": 1.58, "ceramic_HSE06_gap_on_its_mesh_eV": 3.25, "barrier_range_over_the_middle_atoms_eV": 0.13, "barrier_definition": "The bulk's HSE06 conduction edge, lined up on the electrostatic potential at the slab's middle atoms, less the slab's r²SCAN+rVV10 Fermi level. The range is the span of those atoms' line-ups. That span is between single sites of a thin, relaxed slab, and isn't the mean's error. In 173 test designs the innermost atoms alone moved the mean by at most about 0.25 eV.", "bulk_HSE06_and_r2SCAN_edges_seconds_on_16_CPUs": 12, "crystals": ["Pt₃Sn is indexed in Pm-3m, with a = 4.010 Å, as DFT relaxed it. It started from the Crystallography Open Database's entry 1523555, which PET-MAD relaxed first."], "structure_relaxed_by_PET_MAD": {"cell_angstrom": [[-5.501, 0.0, 0.0], [0.0, -10.345, 0.0], [0.0, 0.0, 28.141]], "elements": ["Ga", "Ga", "Ga", "Ga", "N", "N", "N", "N", "Ga", "Ga", "N", "N", "Ga", "Ga", "N", "N", "Ga", "Ga", "Ga", "Ga", "N", "N", "N", "N", "Ga", "Ga", "Ga", "Ga", "N", "N", "N", "N", "Ga", "Ga", "Ga", "Ga", "N", "N", "N", "N", "Ga", "Ga", "N", "N", "Ga", "Ga", "N", "N", "Pt", "Pt", "Pt", "Pt", "Pt", "Pt", "Sn", "Sn", "Pt", "Pt", "Pt", "Pt", "Pt", "Pt", "Sn", "Sn", "Pt", "Pt", "Pt", "Pt", "Pt", "Pt", "Sn", "Sn", "Pt", "Pt", "Pt", "Pt", "Pt", "Pt", "Sn", "Sn"], "positions_angstrom": [[-3.49, -0.123, 5.707], [-3.49, -5.296, 5.707], [-2.012, -2.71, 5.707], [-2.012, -7.882, 5.707], [-3.68, -1.934, 5.5], [-3.68, -7.106, 5.5], [-1.822, -4.52, 5.5], [-1.822, -9.693, 5.5], [-4.595, -2.586, 7.051], [-4.595, -7.758, 7.051], [-4.59, -4.531, 7.08], [-4.59, -9.704, 7.08], [-0.906, -10.345, 7.051], [-0.906, -5.172, 7.051], [-0.912, -1.944, 7.08], [-0.912, -7.117, 7.08], [-3.668, -0.008, 8.689], [-3.668, -5.181, 8.689], [-1.834, -2.595, 8.689], [-1.834, -7.767, 8.689], [-3.668, -1.957, 8.689], [-3.668, -7.13, 8.689], [-1.834, -4.544, 8.689], [-1.834, -9.716, 8.689], [-0.9, -0.009, 10.27], [-0.94, -5.181, 10.279], [-4.586, -2.597, 10.272], [-4.586, -7.761, 10.275], [-0.917, -1.959, 10.291], [-0.924, -7.134, 10.297], [-4.61, -4.545, 10.264], [-4.57, -9.711, 10.268], [-3.619, -10.354, 11.837], [-3.728, -5.172, 11.879], [-1.83, -2.594, 11.906], [-1.841, -7.777, 11.903], [-3.646, -1.943, 11.853], [-3.656, -7.108, 11.858], [-1.911, -4.533, 11.85], [-1.798, -9.716, 11.882], [-4.546, -2.571, 13.441], [-4.56, -7.697, 13.446], [-4.742, -4.509, 13.364], [-4.524, -9.649, 13.359], [-0.837, 0.004, 13.438], [-1.074, -5.195, 13.431], [-0.87, -1.927, 13.444], [-0.908, -7.132, 13.463], [-6.638, -7.555, 15.542], [-3.753, -12.542, 15.781], [-6.62, -10.177, 15.866], [-1.9, -15.306, 15.78], [-3.887, -7.297, 15.806], [-6.587, -12.784, 15.501], [-3.738, -9.942, 15.315], [-4.621, -15.102, 15.506], [-4.01, -9.113, 17.956], [-6.573, -13.965, 18.026], [-2.488, -11.492, 18.072], [-5.321, -6.3, 18.025], [-6.758, -8.738, 18.073], [-3.834, -14.22, 18.007], [-5.269, -11.582, 17.94], [-2.545, -6.37, 18.056], [-6.679, -10.543, 20.326], [-3.928, -15.716, 20.326], [-2.553, -7.957, 20.326], [-5.304, -13.13, 20.326], [-3.928, -10.543, 20.326], [-6.679, -15.716, 20.326], [-5.304, -7.957, 20.326], [-2.553, -13.13, 20.326], [-6.679, -7.095, 22.641], [-3.928, -12.268, 22.641], [-5.304, -9.681, 22.641], [-2.553, -14.854, 22.641], [-3.928, -7.095, 22.641], [-6.679, -12.268, 22.641], [-2.553, -9.681, 22.641], [-5.304, -14.854, 22.641]]}, "structure_relaxed_by_DFT": {"cell_angstrom": [[-5.501, 0.0, 0.0], [0.0, -10.345, 0.0], [0.0, 0.0, 28.141]], "elements": ["Ga", "Ga", "Ga", "Ga", "N", "N", "N", "N", "Ga", "Ga", "N", "N", "Ga", "Ga", "N", "N", "Ga", "Ga", "Ga", "Ga", "N", "N", "N", "N", "Ga", "Ga", "Ga", "Ga", "N", "N", "N", "N", "Ga", "Ga", "Ga", "Ga", "N", "N", "N", "N", "Ga", "Ga", "N", "N", "Ga", "Ga", "N", "N", "Pt", "Pt", "Pt", "Pt", "Pt", "Pt", "Sn", "Sn", "Pt", "Pt", "Pt", "Pt", "Pt", "Pt", "Sn", "Sn", "Pt", "Pt", "Pt", "Pt", "Pt", "Pt", "Sn", "Sn", "Pt", "Pt", "Pt", "Pt", "Pt", "Pt", "Sn", "Sn"], "positions_angstrom": [[-3.49, -0.123, 5.707], [-3.49, -5.296, 5.707], [-2.012, -2.71, 5.707], [-2.012, -7.882, 5.707], [-3.68, -1.934, 5.5], [-3.68, -7.106, 5.5], [-1.822, -4.52, 5.5], [-1.822, -9.693, 5.5], [-4.595, -2.586, 7.051], [-4.595, -7.758, 7.051], [-4.59, -4.531, 7.08], [-4.59, -9.704, 7.08], [-0.906, -10.345, 7.051], [-0.906, -5.172, 7.051], [-0.912, -1.944, 7.08], [-0.912, -7.117, 7.08], [-3.668, -0.008, 8.689], [-3.668, -5.181, 8.689], [-1.834, -2.595, 8.689], [-1.834, -7.767, 8.689], [-3.668, -1.957, 8.689], [-3.668, -7.13, 8.689], [-1.834, -4.544, 8.689], [-1.834, -9.716, 8.689], [-0.903, -0.012, 10.267], [-0.94, -5.186, 10.272], [-4.588, -2.602, 10.266], [-4.586, -7.767, 10.268], [-0.916, -1.958, 10.279], [-0.919, -7.135, 10.286], [-4.615, -4.545, 10.25], [-4.576, -9.712, 10.259], [-3.623, -10.364, 11.822], [-3.725, -5.181, 11.853], [-1.837, -2.601, 11.883], [-1.838, -7.786, 11.887], [-3.649, -1.95, 11.842], [-3.648, -7.113, 11.844], [-1.914, -4.534, 11.832], [-1.806, -9.719, 11.873], [-4.555, -2.572, 13.428], [-4.556, -7.709, 13.424], [-4.744, -4.514, 13.32], [-4.536, -9.652, 13.33], [-0.85, -0.008, 13.433], [-1.072, -5.192, 13.412], [-0.871, -1.932, 13.4], [-0.89, -7.121, 13.415], [-6.611, -7.563, 15.469], [-3.801, -12.565, 15.771], [-6.648, -10.159, 15.858], [-1.845, -15.308, 15.767], [-3.87, -7.331, 15.801], [-6.633, -12.769, 15.444], [-3.789, -9.99, 15.298], [-4.542, -15.146, 15.432], [-3.996, -9.103, 17.927], [-6.601, -13.927, 17.999], [-2.508, -11.462, 18.023], [-5.342, -6.245, 17.954], [-6.743, -8.693, 18.026], [-3.862, -14.213, 17.963], [-5.287, -11.55, 17.913], [-2.56, -6.331, 18.044], [-6.67, -10.542, 20.278], [-3.919, -15.714, 20.278], [-2.544, -7.955, 20.278], [-5.295, -13.128, 20.278], [-3.919, -10.542, 20.278], [-6.67, -15.714, 20.278], [-5.295, -7.955, 20.278], [-2.544, -13.128, 20.278], [-6.67, -7.093, 22.593], [-3.919, -12.266, 22.593], [-5.295, -9.68, 22.593], [-2.544, -14.852, 22.593], [-3.919, -7.093, 22.593], [-6.67, -12.266, 22.593], [-2.544, -9.68, 22.593], [-5.295, -14.852, 22.593]]}, "notes_on_the_results": {"warnings": ["The first layer's atoms have moved sideways against one another by 0.7 Å in rms, so that layer has turned or rearranged under the rest of the film, and the results are for that structure. In PET-MAD this placing takes 1.63 J/m² to part, against a median of 1.58 for all 16."]}, "run_times": ["search of a film's placings with PET-MAD (80 atoms): 63 s on 16 vCPUs (AMD EPYC).", "r²SCAN+rVV10 relaxation of a slab, 5 runs (32 to 80 atoms): 68 to 566 s each on 16 vCPUs (AMD EPYC, Intel Xeon).", "r²SCAN+rVV10 levels of a slab (80 atoms): 102 s on 16 vCPUs (Intel Xeon)."]}